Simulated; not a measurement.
{"material": "amorphous SiO₂/largely crystalline HfO₂ with an oxide layer of 75% Sr and 25% Y", "family": "dipole layers between amorphous silica and largely crystalline hafnia", "design": {"dopant": "Y", "codopant": "Sr", "share": 75}, "added_cations_1e14_per_cm2": {"Sr": 5.44, "Y": 1.81}, "method": "Learned potentials made this structure. NEP89 quenched the two films, and PET-MAD relaxed them, and then, with every mass set to 25 u, melted the middle of the stack at 5000 K, held it at 3200 K for 4.5 ps, cooled it to 1400 K in 9 ps and then to 100 K, and relaxed it. r²SCAN at 500 eV (PAW, Γ point, dipole correction) then relaxed it for up to 12 steps, towards 0.12 eV/Å. Atoms tagged 0 stayed where the potentials put them, and those tagged 2 moved as one body. The undoped stacks' and crystalline oxides' values were calculated beforehand in the DFT code, with the same PAW files. A threshold shift is the vacuum step of a blank, which is the same stack with a layer of HfO₂, less this stack's.", "check_against_measurements": "This method missed its check: for six elements, differences between mean shifts were 0.32 V off, where 0.25 was allowed and predicting no change gives 0.44. That supports a large change's direction, and not its size. The other quantities are unchecked. Measured with Sr alone, in other stacks: the most negative of five caps of unknown dose (Kirsch et al., Applied Physics Letters, 2008), whose shifts were 0.25 to 0.6 V in size (Sivasubramani et al., VLSI Symposium 2007). Measured with Y alone, in other stacks: −0.14 V for 0.1 nm of its oxide, and −0.22 V for 0.7 nm (Zheng et al., IEEE Transactions on Electron Devices, 2022).", "limits": "There is no silicon channel, gate metal or fixed charge, and the layer was put at the interface by hand. The potentials have no explicit long-range electrostatics. PET-MAD's energies favour large dipoles more than r²SCAN's do, so it probably exaggerates differences between layers. The slab's free faces can set its gap. The melt's height is fixed by an assumed volume for each oxide, which the added thickness mostly repeats.", "note": "This is one small glass. Its step scatters from glass to glass by 0.6 to 1.2 V, depending on the layer, so only the mean of many is a prediction. A state's shares are as the DFT code divides it among the atoms, and another division would give other shares.", "zero_of_the_shifts": "The blank only adds HfO₂ to HfO₂, which should shift nothing, yet its vacuum step lies 0.26 ± 0.05 V from that of the stack with no layer, for an unknown cause. So the zero of these shifts is unsure by about that much, and those from the blank were mostly more negative than the measured ones.", "threshold_shift_of_all_cells_V": {"mean": -1.021, "standard_error": 0.069, "cells": 126, "mean_from_the_stack_with_no_layer": -0.76}, "r2SCAN": {"vacuum_step_hafnia_less_silica_eV": 0.193, "slab_gap_eV": 3.876, "highest_filled_state_shares": {"Si": 0.0, "O": 0.96, "Hf": 0.04, "Y": 0.0, "Sr": 0.0}, "lowest_empty_state_shares": {"Si": 0.13, "O": 0.66, "Hf": 0.06, "Y": 0.03, "Sr": 0.12}, "threshold_shift_V": -2.106, "largest_force_left_eV_per_angstrom": 0.073, "dopants": {"Sr": {"effective_coordination_number": 5.22, "oxygen_bond_angstrom": 2.555, "share_of_its_oxygens_on_Si": 0.45, "share_of_its_oxygens_on_Hf": 0.66}, "Y": {"effective_coordination_number": 4.85, "oxygen_bond_angstrom": 2.24, "share_of_its_oxygens_on_Si": 0.56, "share_of_its_oxygens_on_Hf": 0.44}}, "Si_O_Si_bridges": 45, "oxygens_on_one_Si": 8, "O_O_bonds": 0}, "structure_from_the_learned_potentials": {"cell_angstrom": [10.5, 10.5, 29.0], "elements": "Si Si O O O O Si Si O Si Si Si O O Si O O O O O Si Si Si O Si Si O O Si Si O Si O O O O O Si Si O O O O O O O O O O O Si O Si O O O Si O O O Si O O O O O O O O Si Si O O O O O O O O Hf Hf O Hf Hf O O Hf O O Hf Hf O O O Hf O O O O O O O Hf O O Hf Hf Hf Hf O O Hf Hf O O O Hf Hf O O O O O O Hf O O Hf Hf O O O O Hf O O Hf O O O Hf O Hf O Y Sr Sr O O Sr O Y O O Sr O Sr O O O Sr", "tags": "01010001011101111101010101100000111011110001101110110101101000011001101012222211222222211221121212121111111222211221222111212212121221111122111111111111111111111", "positions_angstrom": [[0.085, 1.847, 6.173], [0.963, 7.984, 9.116], [5.733, 1.923, 8.835], [8.685, 2.734, 12.071], [9.48, 2.924, 5.541], [9.494, 8.159, 6.112], [8.336, 3.964, 6.168], [1.946, 7.977, 11.987], [6.788, 7.422, 5.883], [3.165, 2.968, 11.342], [6.823, 1.221, 9.751], [6.365, 0.12, 11.843], [6.843, 3.628, 5.594], [5.84, 6.73, 11.177], [4.894, 8.006, 11.016], [10.09, 4.942, 11.975], [8.345, 7.361, 10.915], [8.015, 1.729, 14.347], [8.656, 5.58, 6.064], [1.17, 8.609, 10.622], [0.212, 9.227, 6.464], [8.923, 4.164, 11.148], [4.4, 2.756, 8.44], [5.956, 3.268, 14.502], [8.275, 7.118, 6.544], [8.772, 6.648, 9.507], [3.462, 7.57, 11.605], [4.267, 8.167, 5.101], [3.259, 9.254, 5.852], [3.869, 7.798, 8.22], [1.657, 8.867, 5.74], [5.261, 3.991, 5.855], [5.668, 0.734, 13.403], [8.439, 5.104, 9.802], [1.332, 6.597, 12.556], [4.216, 2.88, 5.23], [5.263, 9.298, 12.006], [6.381, 1.677, 14.535], [7.278, 6.541, 11.903], [3.741, 3.234, 9.829], [1.594, 2.156, 5.624], [10.28, 0.24, 5.977], [2.362, 7.375, 8.648], [4.768, 8.252, 9.453], [1.938, 9.171, 13.021], [8.092, 7.309, 8.165], [6.703, 10.161, 10.19], [2.639, 1.441, 11.47], [8.336, 1.502, 9.19], [3.715, 9.208, 7.422], [4.511, 3.978, 13.978], [7.663, 4.968, 12.092], [5.203, 6.975, 5.78], [4.601, 5.506, 13.634], [8.313, 3.641, 7.749], [5.99, 1.09, 15.969], [8.761, 1.332, 12.909], [0.012, 2.103, 7.774], [10.37, 6.825, 9.226], [4.516, 6.73, 7.22], [3.172, 1.799, 5.9], [5.078, 5.465, 5.155], [3.427, 1.845, 7.512], [2.071, 1.209, 14.731], [9.945, 3.261, 10.024], [3.462, 0.288, 5.344], [4.916, 3.97, 7.467], [7.891, 10.46, 12.486], [6.367, 1.705, 11.264], [9.313, 2.744, 8.642], [1.112, 4.968, 12.501], [0.502, 9.185, 8.082], [9.084, 1.04, 18.31], [4.425, 4.419, 22.086], [1.948, 2.663, 23.844], [4.757, 6.168, 23.898], [10.007, 2.661, 23.898], [1.948, 6.166, 23.844], [8.442, 9.582, 20.218], [6.968, 6.683, 16.931], [3.314, 9.665, 22.371], [7.197, 9.667, 23.842], [5.902, 7.914, 23.472], [0.65, 4.41, 23.473], [4.424, 0.916, 22.087], [1.897, 7.916, 21.885], [0.65, 7.912, 23.472], [5.569, 7.889, 18.304], [5.052, 6.294, 16.233], [0.653, 0.911, 23.474], [8.565, 9.664, 22.37], [8.412, 6.19, 15.741], [3.005, 4.634, 17.946], [9.677, 0.913, 22.086], [1.627, 2.943, 15.484], [7.147, 7.912, 21.885], [3.102, 9.618, 20.259], [1.948, 9.664, 23.844], [0.485, 9.074, 18.896], [7.199, 6.167, 23.845], [5.846, 2.058, 19.24], [3.439, 6.234, 20.138], [7.367, 4.45, 19.675], [10.352, 3.788, 16.203], [8.277, 7.674, 18.186], [1.858, 7.941, 19.726], [2.101, 4.428, 19.769], [3.313, 6.168, 22.371], [5.9, 0.914, 23.473], [4.756, 9.664, 23.898], [7.195, 2.664, 23.842], [5.492, 9.775, 16.828], [9.261, 9.511, 18.016], [10.008, 6.162, 23.896], [1.897, 4.415, 21.888], [5.959, 5.157, 18.389], [8.564, 2.662, 22.372], [8.564, 6.162, 22.37], [4.754, 2.668, 23.899], [7.141, 10.038, 18.02], [1.27, 1.92, 17.192], [8.589, 4.313, 18.129], [9.675, 4.41, 22.087], [3.534, 3.594, 15.239], [3.314, 2.667, 22.37], [7.147, 0.914, 21.886], [8.281, 2.68, 20.274], [5.899, 4.416, 23.474], [10.034, 2.754, 17.957], [7.144, 4.416, 21.888], [7.898, 6.254, 20.27], [1.897, 0.917, 21.886], [9.675, 7.913, 22.084], [6.947, 8.253, 19.797], [4.052, 0.345, 17.831], [0.93, 6.16, 19.55], [7.396, 0.907, 19.706], [10.038, 9.208, 16.276], [4.426, 7.916, 22.084], [10.007, 9.662, 23.897], [4.199, 0.758, 19.779], [0.482, 3.455, 19.446], [4.095, 6.337, 18.104], [5.803, 9.996, 20.175], [3.354, 0.253, 13.426], [1.908, 10.027, 16.687], [8.831, 8.685, 14.325], [4.167, 9.359, 15.23], [10.226, 0.788, 12.983], [10.24, 6.1, 17.457], [1.073, 4.268, 13.939], [5.128, 7.462, 14.36], [4.128, 3.082, 12.658], [2.717, 7.741, 17.869], [4.834, 3.053, 17.288], [7.154, 7.282, 13.314], [8.782, 4.322, 14.348], [6.676, 8.382, 15.789], [3.285, 2.622, 20.195], [2.08, 4.18, 11.478], [0.513, 0.69, 10.776]]}, "structure_after_r2SCAN": {"cell_angstrom": [10.5, 10.5, 29.0], "elements": "Si Si O O O O Si Si O Si Si Si O O Si O O O O O Si Si Si O Si Si O O Si Si O Si O O O O O Si Si O O O O O O O O O O O Si O Si O O O Si O O O Si O O O O O O O O Si Si O O O O O O O O Hf Hf O Hf Hf O O Hf O O Hf Hf O O O Hf O O O O O O O Hf O O Hf Hf Hf Hf O O Hf Hf O O O Hf Hf O O O O O O Hf O O Hf Hf O O O O Hf O O Hf O O O Hf O Hf O Y Sr Sr O O Sr O Y O O Sr O Sr O O O Sr", "tags": "01010001011101111101010101100000111011110001101110110101101000011001101012222211222222211221121212121111111222211221222111212212121221111122111111111111111111111", "positions_angstrom": [[0.085, 1.847, 6.173], [0.98, 8.017, 9.129], [5.733, 1.923, 8.835], [8.661, 2.927, 12.034], [9.48, 2.924, 5.541], [9.494, 8.159, 6.112], [8.336, 3.964, 6.168], [2.014, 8.169, 11.977], [6.788, 7.422, 5.883], [3.324, 3.249, 11.388], [6.836, 1.267, 9.766], [6.405, 0.316, 11.923], [6.843, 3.628, 5.594], [5.975, 7.014, 11.321], [4.955, 8.202, 11.051], [10.211, 5.078, 11.872], [8.463, 7.519, 10.879], [8.155, 1.999, 14.35], [8.656, 5.58, 6.064], [1.215, 8.721, 10.592], [0.212, 9.227, 6.464], [8.966, 4.32, 11.153], [4.4, 2.756, 8.44], [6.163, 3.634, 14.441], [8.275, 7.118, 6.544], [8.8, 6.714, 9.511], [3.512, 7.741, 11.589], [4.267, 8.167, 5.101], [3.259, 9.254, 5.852], [3.869, 7.798, 8.22], [1.657, 8.867, 5.74], [5.261, 3.991, 5.855], [5.756, 1.038, 13.461], [8.406, 5.186, 9.815], [1.367, 6.814, 12.569], [4.216, 2.88, 5.23], [5.256, 9.522, 12.091], [6.52, 2.03, 14.537], [7.444, 6.812, 11.986], [3.762, 3.302, 9.805], [1.594, 2.156, 5.624], [10.28, 0.24, 5.977], [2.362, 7.375, 8.648], [4.783, 8.272, 9.454], [2.011, 9.428, 12.941], [8.092, 7.309, 8.165], [6.721, 10.233, 10.285], [2.821, 1.742, 11.7], [8.34, 1.517, 9.188], [3.715, 9.208, 7.422], [4.738, 4.394, 13.956], [7.815, 5.239, 12.18], [5.203, 6.975, 5.78], [4.861, 5.951, 13.777], [8.313, 3.641, 7.749], [6.169, 1.554, 16.014], [8.828, 1.564, 12.897], [0.012, 2.103, 7.774], [10.4, 6.846, 9.219], [4.516, 6.73, 7.22], [3.172, 1.799, 5.9], [5.078, 5.465, 5.155], [3.427, 1.845, 7.512], [2.201, 1.508, 14.811], [9.949, 3.34, 9.989], [3.462, 0.288, 5.344], [4.916, 3.97, 7.467], [7.946, 10.688, 12.533], [6.374, 1.843, 11.238], [9.313, 2.744, 8.642], [1.201, 5.179, 12.445], [0.502, 9.185, 8.082], [9.449, 1.612, 18.39], [4.849, 5.049, 22.197], [2.372, 3.294, 23.955], [5.181, 6.799, 24.009], [10.431, 3.292, 24.009], [2.372, 6.796, 23.955], [8.835, 10.187, 20.298], [7.353, 7.21, 17.052], [3.738, 10.296, 22.482], [7.621, 10.297, 23.953], [6.326, 8.545, 23.583], [1.075, 5.041, 23.584], [4.849, 1.547, 22.198], [2.321, 8.546, 21.996], [1.074, 8.542, 23.583], [5.965, 8.469, 18.408], [5.431, 6.79, 16.363], [1.077, 1.542, 23.584], [8.989, 10.295, 22.482], [8.765, 6.696, 15.823], [3.406, 5.238, 18.062], [10.101, 1.543, 22.197], [1.843, 3.297, 15.487], [7.571, 8.542, 21.996], [3.492, 10.238, 20.365], [2.372, 10.294, 23.955], [0.853, 9.631, 18.963], [7.623, 6.797, 23.956], [6.249, 2.664, 19.29], [3.863, 6.85, 20.26], [7.767, 5.048, 19.796], [10.618, 4.216, 16.25], [8.654, 8.251, 18.267], [2.252, 8.556, 19.848], [2.521, 5.03, 19.895], [3.738, 6.798, 22.482], [6.324, 1.545, 23.584], [5.18, 10.295, 24.008], [7.619, 3.294, 23.954], [5.816, 10.257, 16.971], [9.615, 10.085, 18.084], [10.432, 6.793, 24.006], [2.321, 5.045, 21.999], [6.372, 5.742, 18.498], [8.988, 3.292, 22.483], [8.988, 6.793, 22.481], [5.178, 3.298, 24.01], [7.492, 10.612, 18.086], [1.653, 2.467, 17.297], [9.02, 4.94, 18.271], [10.099, 5.041, 22.198], [3.74, 3.96, 15.196], [3.738, 3.297, 22.482], [7.571, 1.544, 21.997], [8.704, 3.281, 20.368], [6.323, 5.046, 23.585], [10.409, 3.323, 18.082], [7.569, 5.046, 21.999], [8.28, 6.871, 20.366], [2.321, 1.547, 21.997], [10.1, 8.544, 22.194], [7.356, 8.851, 19.916], [4.424, 0.9, 17.958], [1.347, 6.769, 19.67], [7.787, 1.518, 19.798], [10.372, 9.713, 16.352], [4.85, 8.547, 22.195], [10.431, 10.292, 24.008], [4.602, 1.365, 19.894], [0.928, 4.055, 19.507], [4.493, 6.922, 18.249], [6.206, 10.613, 20.28], [3.468, 0.442, 13.567], [2.261, 10.531, 16.907], [9.123, 9.085, 14.426], [4.401, 9.748, 15.37], [10.296, 1.014, 12.958], [10.637, 6.679, 17.588], [1.168, 4.486, 13.883], [5.455, 7.9, 14.494], [4.376, 3.617, 12.564], [3.13, 8.342, 18.001], [5.11, 3.598, 17.343], [7.445, 7.618, 13.367], [8.998, 4.732, 14.453], [7.003, 8.894, 15.863], [3.718, 3.255, 20.303], [2.212, 4.445, 11.427], [0.768, 0.89, 10.862]]}, "run_times": ["melt and quench of 2 cells with the learned potential PET-MAD, 64 runs (161 atoms): 2,506 to 7,075 s each on 4 vCPUs (AMD EPYC, Intel Xeon).", "r²SCAN relaxation, 128 runs (161 atoms): 135 to 1,122 s each on 16 vCPUs (AMD EPYC, Intel Xeon).", "HSE06 single point, 4 runs (161 atoms): 545 to 1,214 s each on 16 vCPUs (AMD EPYC, Intel Xeon)."]}